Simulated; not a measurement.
{"formula": "Ag2In2GeSe6", "space_group": "Cc", "property": "relaxed structure and ground state", "method": {"name": "r²SCAN0", "program": "dft", "in_general": "The crystal is relaxed with density functional theory in a plane-wave PAW code, using r²SCAN0, a hybrid of r²SCAN with a quarter of exact exchange, with spin. DFT starts from a learned potential's guess (PET-MAD or PET-OMat) where that lies near the starting structure, and from the starting structure too where the guess goes far. A few collinear magnetic orders are tried wherever a moment survives, and the relaxation keeps the starting symmetry unless such an order lowers it. All this is at 0 K, for perfectly ordered crystals, without zero-point energy, spin–orbit coupling, a Hubbard U or long-range dispersion forces. Here r²SCAN relaxes each crystal first and searches its magnetic orders. r²SCAN0 then relaxes it again on a coarser k-mesh, and its energy is corrected to the usual mesh by the change that r²SCAN shows between the two. In HSE06, where we tested it, that leaves an error of about 2 meV per atom in an insulator, and up to 20 in a metal. Where both functionals give a crystal no moments and a gap of over 0.15 eV, and r²SCAN shows that the coarser mesh displaces its structure, that is corrected in the same way.", "caveats": ["r²SCAN0 is meant for wide gaps. In our tests, those that it put under 5 eV were 0.8 eV too wide on average."]}, "structure": {"cell": {"a": 12.841, "b": 7.596, "c": 12.778, "beta": 109.28}, "sites": [["Ag", "4a", 0, 0.0896, 0], ["Ag", "4a", 0.2005, 0.2914, 0.6565], ["In", "4a", 0.0174, 0.4098, 0.3047], ["In", "4a", 0.3402, 0.0631, 0.0028], ["Ge", "4a", 0.2716, 0.2326, 0.2468], ["Se", "4a", 0.009, 0.2631, 0.4857], ["Se", "4a", 0.1979, 0.0118, 0.8047], ["Se", "4a", 0.1996, 0.2589, 0.0555], ["Se", "4a", 0.2215, 0.4821, 0.3257], ["Se", "4a", 0.393, 0.2256, 0.618], ["Se", "4a", 0.4624, 0.2436, 0.2968]], "relaxed_in": "r²SCAN0", "starting_structure": "a measured one from the Crystallography Open Database", "before_relaxation": {"space_group": "Cc", "cell": {"a": 12.692, "b": 7.492, "c": 12.644, "beta": 109.5}, "sites": [["Ag", "4a", 0, 0.089, 0], ["Ag", "4a", 0.2027, 0.2947, 0.6597], ["In", "4a", 0.0205, 0.408, 0.3071], ["In", "4a", 0.3399, 0.0632, 0.0055], ["Ge", "4a", 0.2725, 0.2355, 0.2483], ["Se", "4a", 0.0091, 0.2639, 0.4894], ["Se", "4a", 0.1941, 0.0089, 0.8058], ["Se", "4a", 0.1966, 0.2661, 0.0553], ["Se", "4a", 0.2254, 0.4864, 0.3328], ["Se", "4a", 0.3925, 0.23, 0.62], ["Se", "4a", 0.4647, 0.2465, 0.294]]}}, "values": {"volume_Å3_per_atom": 26.74, "density_g_per_cm3": 5.6, "formation_energy_eV_per_atom": -0.567, "band_gap_eV": 2.42, "least_direct_gap_eV": 2.42, "magnetic_order": "none"}, "measured": ["Measured at an unlisted temperature: a = 12.692 Å, b = 7.492 Å, c = 12.644 Å and β = 109.50° (Krykhovets et al., Journal of Alloys and Compounds, 1999; COD 1509808). The relaxed volume is 3.8% larger. In the measured cell, the relaxed fractional coordinates put every atom within 0.08 Å of its measured place."], "notes_on_the_results": {"notes": ["Relaxed Ag₂In₂GeSe₆: space group Cc, 22 atoms in the primitive cell, 26.74 Å³ per atom, 5.60 g/cm³", "Neighbours: Ag1 and Ag2 have 4 Se at 2.69 to 2.85 Å [AgSe₄, with angles of 84 to 126°]. In1 and In2 have 4 Se at 2.59 to 2.63 Å [InSe₄, with angles of 91 to 118°]. Ge has 4 Se (1 at 2.31, 2 at 2.32 and 1 at 2.34 Å) [GeSe₄ tetrahedron, angles 106 to 117°]. Se1 and Se5 have 2 In at 2.60 to 2.61 Å and 2 Ag at 2.69 to 2.74 Å. Se2, Se3, Se4 and Se6 have 1 Ge at 2.31 to 2.34 Å, 1 In at 2.59 to 2.63 Å and 1 Ag at 2.71 to 2.85 Å. The shortest In–Ge distance is 3.74 Å, Ag–Ge 3.81 Å, In–In 3.93 Å and Ag–Ag 3.95 Å.", "Formation energy: −0.567 eV per atom, from fcc Ag (space group Fm-3m), tetragonal In (space group I4/mmm), Ge (space group Fd-3m) and trigonal Se (space group P3_121).", "Magnetism: no moments. No lower state with moments came from a search in r²SCAN, or from a start with high spins in r²SCAN0.", "r²SCAN had relaxed the crystal to 26.87 Å³ per atom.", "Band gap (r²SCAN0): 2.42 eV, direct, at Γ. On this structure r²SCAN's gap is 0.95 eV, and direct. r²SCAN0 is meant for wide gaps. In our tests, those that it put under 5 eV were 0.8 eV too wide on average."]}, "run_times": {"this_calculation": ["The learned potential PET-MAD, first guess at the structure, which DFT may not use (22 atoms): 12 s on 4 vCPUs (Intel Xeon).", "r²SCAN single point, 2 runs (22 atoms): 19 s (15 k-points) and 99 s (18 k-points, spin-polarised) on 4 vCPUs.", "r²SCAN single point, 3 runs (22 atoms): from 33 s (64 k-points) to 38 s (120 k-points) on 16 vCPUs, summing to 1.7 min.", "r²SCAN relaxation (22 atoms, 32 k-points, 5 steps): 29 s on 16 vCPUs (AMD EPYC).", "r²SCAN0 single point (22 atoms, 15 k-points): 2.3 min on 16 vCPUs (Intel Xeon).", "r²SCAN0 single point, 2 runs (22 atoms): 57 s (30 k-points) and 82 s (15 k-points, spin-polarised) on 32 vCPUs (AMD EPYC).", "r²SCAN0 single point (22 atoms, 15 k-points): 8.8 min on 16 vCPUs (AMD EPYC).", "r²SCAN0 single point (22 atoms, 15 k-points, spin-polarised): 6.0 min on 32 vCPUs (AMD EPYC).", "PBEsol+U single point (22 atoms, 4 k-points, spin-polarised): 32 s on 4 vCPUs (Intel Xeon).", "r²SCAN0 relaxation (22 atoms, 15 k-points, 6 steps): 2.5 min on 16 vCPUs (AMD EPYC).", "r²SCAN single point with band energies, 2 runs (22 atoms, 48 k-points): 15 s (bands at 5 k-points) and 80 s (bands at 86 k-points) on 16 vCPUs.", "Together these used 9.2 vCPU-hours."]}}